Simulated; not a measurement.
{"property": "binding of a point defect to a dislocation", "host": "GaN", "host_structure": "wurtzite", "dislocation": "threading edge (a-type) dislocation", "burgers_vector": "1/3⟨11-20⟩, 3.18 Å long", "line": "[0001]", "glide_plane": "{1-100}", "form": "5/7 ring (rings as seen along the line)", "defect": "interstitial Mg", "series": ["Interstitials at the threading edge (a-type) dislocation (5/7 ring) in GaN, by defect", "Interstitial Mg at the dislocations of GaN, by dislocation"], "definition": "The defect's energy in the perfect crystal less that at its best place found at the core, each over the same cell without it, so that a positive value means attraction. The defect is defined by the atoms added and removed, and may take any shape. The main value has the Fermi level 51% of the way up each method's own gap, which is about as near to the middle as the clean cores stay neutral in HSE06, and on each side the charge that HSE06 makes stable there, among those found. The cores' own bands keep their filling.", "cell": "A periodic cell of 680 atoms, 10.4 Å long along the line, has two straight dislocations of opposite sign. Each lies 17 Å from the nearest other, and the cell was strained to cancel its mean stress, except along the line. One dislocation takes the defect.", "method": "Plane-wave PAW DFT in our DFT code, at 0 K, with no vibrations or spin–orbit coupling. Every run has a cutoff of 330 eV (the middle of its fade, and below the program's default for many elements) and Gaussian smearing of 0.01 eV. r²SCAN relaxed the structures, at its own lattice. The values in HSE06 and a dielectric-dependent r²SCAN hybrid (18.4% exact exchange, which is 1/ε∞ in r²SCAN) are single points on those. Each supercell's energy follows our DFT code's search for lower electronic states, magnetic ones included. The reference is a perfect supercell of 672 atoms with the same length along the line. Forces are under 0.02 eV/Å, at the k-point (¼, ¼, ¼). Charged cells have Kumagai and Oba's correction, with r²SCAN's static permittivity (a mean of 9.9), and the two cells are aligned by the potential at the atoms farthest from the cores. A charge counts only where our own test finds its carriers bound to the defect, and not spread through the cell or along a core. A carrier that only a hybrid's own relaxation would trap is missed.", "search": "At the core the learned potential PET-MAD made 96 relaxations, from unlike hollows and other places and from random leaps. At each charge of the main search another learned potential relaxed 76 starts. In 216 more in all, the interstitial had changed places with a near atom. DFT relaxed 22 structures: the lowest of those, and at other charges its own lowest and some with a bond opened. The perfect crystal was searched likewise, with 3 in DFT.", "known_errors": "This kind of calculation missed its small check against measurements. In Si, r²SCAN binds neutral O 44% and neutral B 90% more strongly than measured, and neutral Au 53% more weakly, though measurements average over sites. A weaker check of sites, mostly against images of nitride alloys, passed with 9 of 10: in eight cases in GaN, AlN and diamond (four from one experiment) r²SCAN puts the solute on the observed side of the core, as its size alone would, and in GaN it picks the dislocation that gathers more Al, but not the one that gathers more Mg. Binding energies in other hosts, and the charge levels, are unchecked. In 15 repeats, a cell with 1.8 times the atoms changed r²SCAN's binding by 0.025 eV (3%) on average, and by up to 0.08 eV (20%) for a charged dopant in GaAs. In 5, a longer line changed it by 0.016 eV (1%) on average. In 29 random cases, two searches from different seeds, one twice as wide and neither with exchanges of atoms, gave main values within 0.05 eV in 25. For a vacancy and an interstitial in SiC they differed by 0.6 and 0.7 eV (19 and 66%). In 6 cases the energy at some charge differed by over 0.1 eV, so the other charges and the levels are less sure. On 67 bindings in 14 semiconductors, r²SCAN in VASP differed by 0.024 eV (2%) on average, and at most by 0.18 eV (43%), for Cu in InP. That leaves out five in which VASP ended in another spin state, and those in which it gave no value. In 58 tests of r²SCAN, PBEsol and RPBE on small cells, these settings gave forces within 0.5% of those at 600 eV with the default cores.", "doubts": ["Some of these results are doubtful; see the notes after them."], "charge": {"at_the_core": 0, "in_the_perfect_crystal": 2}, "binding_energy_eV": {"r²SCAN": 4.42, "HSE06": 4.07, "dielectric-dependent r²SCAN hybrid": 4.47}, "agreement": "All find attraction. They span 0.40 eV, or 9% of their mean size.", "by_charge": {"+2": {"r²SCAN at the core": "2 N at 1.98 Å, 0.0 μB", "r²SCAN in the perfect crystal": "6 N + 3 Ga at 2.04–2.38 Å, 0.0 μB", "binding_eV": {"r²SCAN": 3.52, "HSE06": 3.46}}, "+1": {"r²SCAN at the core": "2 N at 1.97 Å, 1.0 μB", "r²SCAN in the perfect crystal": "leaves electrons in a band"}, "0": {"r²SCAN at the core": "4 N at 2.08–2.26 Å, 0.0 μB", "r²SCAN in the perfect crystal": "leaves electrons in a band"}, "−1": {"r²SCAN at the core": "4 N at 2.11–2.30 Å, 1.0 μB", "r²SCAN in the perfect crystal": "not calculated"}, "−2": {"r²SCAN at the core": "4 N at 2.08–2.29 Å, 0.0 μB", "r²SCAN in the perfect crystal": "not calculated"}}, "charge_levels": {"about": "Transitions between the charges that count, in eV above the perfect crystal's valence edge, so with no shallow, hydrogen-like ones. HSE06 has only the charges that r²SCAN makes stable in or near its gap, at the core or in the crystal. The core's are given only within the window in which the clean core stays neutral, as judged by the clean array's bands and by opening a bond to trap two carriers, with like trials of one.", "r²SCAN": {"crystal's_gap": 2.37, "in_the_perfect_crystal": "none found", "window": [1.14, 1.99], "at_the_core": {"0/−1": 1.85}, "binding_eV_with_the_Fermi_level_at_the_window's_ends": [4.28, 6.12]}, "HSE06": {"crystal's_gap": 3.21, "in_the_perfect_crystal": "none found", "window": [1.6, 2.8], "at_the_core": {"0/−1": 2.46, "−1/−2": 2.59}, "binding_eV_with_the_Fermi_level_at_the_window's_ends": [4.0, 6.94]}}, "structures_in_r²SCAN": {"about": "Of the main states. Atoms are given in Å from the guest, with z along the line, and at the core y normal to {1-100}. The crystal's nearest neighbours are 1.95 Å apart. An interstitial's clean site is the six nearest atoms of the clean cell. A Löwdin charge depends on its basis, and suits only a comparison of the two places.", "clean_core": {"period_ang": 5.18, "in_5.18_ang_of_line": {"rings_of_3_4_5_or_7_atoms": {"4": 1, "5": 2, "7": 2}, "atoms_without_their_four_usual_neighbours": {"Ga bonded to 1 Ga and 3 N": 2, "N bonded to 3 Ga and 1 N": 2}}, "shortest_and_longest_bonds_ang": {"Ga–N": [1.87, 2.1], "Ga–Ga": [2.23, 2.23], "N–N": [1.57, 1.57]}, "least_and_greatest_bond_angle_deg": [81, 135]}, "at_the_core": {"ang_from_the_core's_middle": 3.7, "side": "away from the extra half-plane (stretched)", "clean_site's_Voronoi_volume_percent_over_the_crystal's": 13.0, "electron's_potential_energy_at_the_clean_site_over_the_far_atoms'_eV": -0.3, "nearest_atoms": "4 N at 2.08–2.26 Å", "host_atoms_that_moved_over_0.3_bonds": 3, "Lowdin_charge_e": 1.61, "moment_added_to_the_cell_muB": 0.0, "atoms": ["Mg 0.00 0.00 0.00", "N 0.00 1.99 -0.59", "N 0.00 -0.08 2.11", "N 2.03 -0.77 -0.58", "N -2.03 -0.80 -0.57", "N 0.00 -0.05 -3.11", "Ga 0.00 1.89 -2.53", "Ga 0.00 1.84 2.64", "Ga 1.95 -0.75 -2.52", "Ga -1.95 -0.77 -2.52", "Ga -1.67 2.83 0.03", "Ga 1.67 2.83 0.03", "Ga -0.01 -3.26 0.40", "Ga 1.88 -0.71 2.64", "Ga -1.88 -0.73 2.64"]}, "in_the_perfect_crystal": {"nearest_atoms": "6 N + 3 Ga at 2.04–2.38 Å", "host_atoms_that_moved_over_0.3_bonds": 0, "Lowdin_charge_e": 1.74, "moment_added_to_the_cell_muB": 0.0, "charge_correction_eV": 0.22, "atoms": ["Mg 0.00 0.00 0.00", "N 1.57 0.90 0.94", "N 0.00 -1.81 0.94", "N -1.57 0.90 0.94", "Ga 1.79 1.03 -1.11", "Ga 0.00 -2.07 -1.11", "Ga -1.79 1.03 -1.11", "N 1.55 -0.90 -1.57", "N 0.00 1.79 -1.57", "N -1.55 -0.90 -1.57", "Ga 1.69 -0.98 1.70", "Ga 0.00 1.95 1.70", "Ga -1.69 -0.98 1.70"]}}, "notes_on_the_results": {"doubts": ["Atoms over two bonds from the defect moved by up to 0.7 Å, so the core has shifted or been rebuilt, and the value holds for one defect in each 10 Å of line."]}, "run_times": ["r²SCAN relaxation of the host alone in the dipole's cell, with a search for lower electronic states, in our DFT code (680 atoms): 716 s on 32 vCPUs (AMD EPYC).", "a search of a defect's sites and shapes, with the learned potential PET-MAD, 2 runs (672 to 680 atoms): 348 to 623 s each on 16 vCPUs (AMD EPYC).", "r²SCAN relaxation of the defect in the dipole's cell, with a search for lower electronic states, in our DFT code, 16 runs (681 atoms): 716 to 5,924 s each on 32 vCPUs (AMD EPYC).", "relaxations with a learned potential, and not DFT, 13 runs (673 to 681 atoms): 9 to 51 s each on one shared H100.", "r²SCAN relaxation of the defect in the dipole's cell, with a search for lower electronic states, in our DFT code, 6 runs (681 atoms): 50 to 1,236 s each on one H100.", "r²SCAN relaxation of the host after the guest has left, in the dipole's cell, with a search for lower electronic states, in our DFT code, 3 runs (680 atoms): 1,806 to 6,456 s each on 32 vCPUs (AMD EPYC).", "r²SCAN relaxation of the host after the guest has left, in the dipole's cell, with a search for lower electronic states, in our DFT code, 5 runs (680 atoms): 66 to 335 s each on one H100.", "HSE06 single point of the defect in the dipole's cell, with a search for lower electronic states, in our DFT code, 4 runs (681 atoms): 89 to 93 s each on one H100.", "HSE06 single point of the host alone in the dipole's cell, with a search for lower electronic states, in our DFT code (680 atoms): 82 s on one H200.", "r²SCAN relaxation of carriers that the clean core traps, in the dipole's cell, with a search for lower electronic states, in our DFT code, 8 runs (680 atoms): 849 to 7,930 s each on 32 vCPUs (AMD EPYC, Intel Xeon).", "HSE06 single point of carriers that the clean core traps, in the dipole's cell, with a search for lower electronic states, in our DFT code (680 atoms): 81 s on one H200.", "HSE06 single point of carriers that the clean core traps, in the dipole's cell, with a search for lower electronic states, in our DFT code, which lacked memory, which ended unfinished, 2 runs: 1,115 to 1,373 s each on 60 vCPUs (Intel Xeon).", "HSE06 single point of carriers that the clean core traps, in the dipole's cell, with a search for lower electronic states, in our DFT code (680 atoms): 106 s on one H100.", "HSE06 single point of carriers that the clean core traps, in the dipole's cell, with a search for lower electronic states, in our DFT code (680 atoms): 3,462 s on 32 vCPUs (Intel Xeon).", "dielectric-dependent r²SCAN hybrid single point of the defect in the dipole's cell, with a search for lower electronic states, in our DFT code (681 atoms): 115 s on one H100.", "dielectric-dependent r²SCAN hybrid single point of the host alone in the dipole's cell, with a search for lower electronic states, in our DFT code (680 atoms): 101 s on one H200.", "r²SCAN relaxation of the host alone in the perfect supercell, with a search for lower electronic states, in our DFT code (672 atoms): 531 s on 32 vCPUs (AMD EPYC).", "r²SCAN relaxation of the defect in the perfect supercell, with a search for lower electronic states, in our DFT code, 3 runs (673 atoms): 682 to 1,820 s each on 32 vCPUs (AMD EPYC).", "HSE06 single point of the defect in the perfect supercell, with a search for lower electronic states, in our DFT code (673 atoms): 89 s on one H100.", "HSE06 single point of the host alone in the perfect supercell, with a search for lower electronic states, in our DFT code (672 atoms): 81 s on one H100.", "dielectric-dependent r²SCAN hybrid single point of the defect in the perfect supercell, with a search for lower electronic states, in our DFT code (673 atoms): 117 s on one H100.", "dielectric-dependent r²SCAN hybrid single point of the host alone in the perfect supercell, with a search for lower electronic states, in our DFT code (672 atoms): 99 s on one H200."]}